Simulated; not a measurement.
{"formula": "CaAgZn2", "space_group": "Cmcm", "property": "optical response and colour of a metal", "method": {"name": "r²SCAN", "program": "dft", "known_error": "In our tests on 21 metals, its reflectance near 633 nm missed the measured one by 4 percentage points in the median, but by 19 to 28 in copper, TiN and AuAl₂, and in an earlier test by 38 in VN."}, "notes": ["The spectrum is that of independent particles, without local fields or spin–orbit coupling. The free electrons' damping isn't calculated, but taken as 0.1 eV. The transitions between bands are smeared by 0.1 eV, and their lifetimes, which would smooth peaks and dips, are left out.", "A reflectance is a flat surface's at normal incidence, and the colour is that of its mirror reflection in daylight. They and ε are means over polarisations. The film is free-standing and has that mean ε, and the sunlight is AM1.5G. The sphere is far smaller than the wavelength, and a value for a range is a mean over photon energy.", "r²SCAN puts the filled d bands of Ag too high, so any transitions from them begin too low, in a true metal by some tenths of an eV.", "The lowest plasmon is taken as the first energy at which ε₁ rises through zero with an ε₂ under 2, or under 5 if that zero is sharp. The strongest peak of energy loss can lie far higher. Over 8 eV ε₁ often grazes zero, so the plasmon can be many eV wide, and another zero could have counted. Its energy hasn't been tested against measurement."], "structure": {"cell": {"a": 4.6, "b": 10.04, "c": 6.829}, "sites": [["Ca", "4c", 0, 0.087, 0.25], ["Ag", "4c", 0, 0.7906, 0.25], ["Zn", "8f", 0, 0.3779, 0.0647]], "relaxed_in": "r²SCAN", "starting_structure": "a calculated one from the Alexandria database"}, "values": {"unscreened_plasma_energy_of_free_electrons_eV": 5.36, "least_unscreened_plasma_energy_over_polarisations_eV": 4.35, "polarisation_of_plasmon_and_onset": "along c", "lowest_plasmon_eV": 10.8, "interband_onset_eV": null, "reflectance_percent": {"450 nm": 67, "550 nm": 74, "633 nm": 72, "650 nm": 72}, "permittivity_at_633_nm": {"ε1": -13, "ε2": 15}, "interband_ε2": {"0.5 eV": 93, "0.75 eV": 51, "1 eV": 36, "1.25 eV": 26, "1.5 eV": 18, "2 eV": 15, "3 eV": 6.0, "5 eV": 3.4}, "plasmonic_quality_−ε1/ε2_at_633_nm": 0.84, "colour_CIELAB": {"L*": 88, "a*": -2, "b*": 5, "C*": 5}, "sunlight_absorbed_by_an_opaque_piece_percent": 25, "daylight_through_a_10_nm_film_percent": 30, "width_of_hyperbolic_range_eV": 0.0, "absorption_of_a_small_sphere_in_water_um2_per_um3": {"400 to 700 nm": 22, "700 to 1350 nm": 3.5}, "mean_interband_ε2_from_800_to_2500_nm": 40}, "ground_state": {"method": "r²SCAN", "program": "dft", "energy_above_hull_meV_per_atom": 30, "magnetic_order": "none"}, "notes_on_the_results": {"notes": ["The free electrons' plasma energy is 5.36 eV (4.8 along a, 4.4 along b and 6.6 along c). The plasmon is given for light polarised along c, where the crystal conducts best. With the transitions between bands, the lowest plasmon lies at 10.80 eV, where that polarisation's ε₁ rises through zero and ε₂, with the free electrons' part, is 0.86.", "Up to 8 eV, the mean ε₂ of the transitions between bands has a local peak of 4.0 at 5.4 eV. For light polarised along c, the ε₂ of the transitions between bands is already over 1 at 0.3 eV, the lowest energy that is looked at, so no onset is given. A clear window, in which it stays under 1 just above the plasmon, is looked for only where the plasmon lies under 5 eV.", "At 633 nm, by axis, ε is −6.3 + 21i along a, −15 + 15i along b and −16 + 7.9i along c. Depending on the polarisation, it reflects 61% along a, 72% along b and 82% along c, a contrast of 21 points.", "Between 0.5 and 5 eV, a small sphere of it in water absorbs with its most prominent peak at 4.31 eV, where its cross-section for each volume is 134 μm² per μm³ and ε is −3.1 + 2.9i for the polarisation that absorbs most. The sphere's plasmon needs ε₁ near −3.5 and a small ε₂."]}, "run_times": {"this_property": ["r²SCAN single point with independent-particle optics (8 atoms, 480 k-points, 240-point k-mesh for the optics, 111 bands, k·p interpolation between the k-points): 1.9 min on 4 vCPUs (AMD EPYC)."]}}